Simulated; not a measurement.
{"formula": "LiYHfS4", "space_group": "Imma", "property": "band gap", "method": {"name": "HSE06, without phonons or spin–orbit coupling, but for the values that name the coupling", "program": "dft", "known_error": "In our tests on 150 semiconductors to which it gave 1 to 4 eV, HSE06 missed the measured gap by 0.3 eV on average, and was up to about 1 eV too narrow in ionic ones."}, "notes": ["The change that spin–orbit coupling makes to the gap is from HSE06 made self-consistent with it."], "structure": {"cell": {"a": 7.503, "b": 7.857, "c": 10.927}, "sites": [["Li", "4e", 0, 0.25, 0.6217], ["Y", "4a", 0, 0, 0], ["Hf", "4c", 0.25, 0.25, 0.25], ["S", "8h", 0, 0.0252, 0.2503], ["S", "8i", 0.2476, 0.25, 0.0177]], "relaxed_in": "r²SCAN", "starting_structure": "a calculated one from the Alexandria database"}, "values": {"band_gap_eV": 2.25, "gap_type": "direct", "valence_top_at": "Γ", "conduction_bottom_at": "Γ", "least_direct_gap_eV": 2.25, "band_gap_with_spin_orbit_eV": 2.23, "least_direct_gap_with_spin_orbit_eV": 2.23}, "ground_state": {"method": "r²SCAN", "program": "dft", "energy_above_hull_meV_per_atom": 0, "band_gap_eV": 1.7, "band_gap_with_spin_orbit_eV": 1.68, "magnetic_order": "none"}, "run_times": {"this_property": ["HSE06 single point with band energies (14 atoms, 3×3×3 k-mesh, bands at 3 k-points): 16 s on 16 vCPUs (AMD EPYC).", "HSE06 single point (14 atoms, 16 k-points): 11 s on 16 vCPUs (AMD EPYC).", "HSE06+SOC single point (14 atoms, 16 k-points): 66 s on 16 vCPUs (AMD EPYC).", "Together these used 25 vCPU-minutes."]}}